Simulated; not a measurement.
{"what": "The passage of one Rh atom through monolayer 1H-MoS₂ with a vacancy of one Mo and all its six S neighbours.", "series": ["Metals through monolayer 1H-MoS₂ with a vacancy of one Mo and all its six S neighbours (the metal changes)", "Rh through openings in monolayer 1H-MoS₂ (the opening changes)"], "method": "Plane-wave PAW DFT in our DFT code, with a smooth cutoff about 450 eV, Gaussian smearing of 0.01 eV, a dipole correction and a search for lower electronic states at each minimum and top. Structures, and every value that names no other method, are from r²SCAN+rVV10 on Γ alone, at its own lattice constant. The values of HSE06+rVV10, rev-vdW-DF2, RPBE are single points at those structures, and not their own minima or saddles. HSE06's rVV10 has our DFT code's own fitted damping. RPBE has no dispersion. Each value under energies includes the change that r²SCAN+rVV10 gave on a Γ-centred 3×3 k-mesh. The periodic cell is neutral, with one guest, and the sheet free-standing, with no substrate, metal film or field. Energies are static, with no zero-point or thermal terms, and with collinear spin and no spin–orbit coupling.", "search": "The learned potential PET-MAD-S 1.6 proposed the structures: it dropped the atom on up to ten spots of each face (or of one, where they're alike) and put it at 16 random places in the sheet, all within 3.8 Å of the defect's middle, and relaxed 6 ways through, of which 2 had their minima relaxed in DFT. The minima and tops given here were then relaxed in r²SCAN+rVV10, with every atom free and the cell fixed, the tops by a climbing elastic band. The atom was also dropped into the widest channel, and straight over the potential's best landing, in r²SCAN+rVV10 itself. The path is the lowest over all those hops, which may be joined through copies by symmetry. Hops that looked far lower than the highest weren't climbed. No path was tried on which the atom stays behind in place of one of the sheet's, so a lower route may exist.", "lab_check": "The barriers are unchecked, as we found no measured one for a metal's passage through a known opening. Against related measurements, mostly on supported sheets or bulk crystals, r²SCAN+rVV10 missed two of our marks. Taking a top under the free atom's energy plus 0.3 eV as passable, it gave 4 of 5 reported outcomes (3 of them inferred with DFT's help), but not the only one that was blocked, Au at bilayer silica. For K on graphene it gave a binding 46% (0.46 eV) stronger, and a height just over 7% lower, than those on graphite, against marks of 25% and 7%. It met our marks on 6 bond lengths in graphene's holes (1.2% off on average; 4 are EXAFS fits of N-doped carbon powders) and on adatoms' sites and magnetism (5 of 6 right, but not Co's site).", "known_errors": "The search can miss a lower path or minimum. A second one, with other random starts and twice the effort, moved 5 of 58 random cases' barriers by over 0.1 eV: one down by 0.4 eV (53%), and four up by 8 to 14%. Another learned potential led DFT to a barrier over 0.1 eV lower in 2 of 27 (by 4 to 5%), and to such a deeper minimum in 1 of 28 (by 7% of its binding). Cells about twice as large moved 10 barriers by 0.05 eV on average (1.5% of their mean, but 45% of the smallest), and their binding energies by up to 7%, though the cases that depend most on the k-mesh weren't among them. In 4 cases VASP, on the same structures, differed by up to 0.02 eV in the barrier (at most 8%) and up to 0.13 eV in the binding energy (29% of that one).", "definitions": "A minimum counts if the guest has pulled none of the sheet's atoms from its place and lies within 4.6 Å of the defect's axis, or else only where no other was found. A landing is the lowest such one that an atom dropped from that side relaxed into, which can lie within the sheet, or at which the proposed paths stopped at over 2.1 Å from the middle on that side, if the way from there has the same top. A barrier is the path's top over that landing, so it leaves out the energy to get away again afterwards. The binding energy is the free atom's and the empty sheet's, less that of the deepest minimum that counts, which needn't lie on the path. A height is over the sheet's middle plane, as that lies about the atom. The solid metal is fcc Rh.", "empty_sheet": {"cell": "Mo26S48", "unstrained_lattice_constant_A": 3.172, "faces_are_alike": true, "widest_straight_channel_radius_to_the_nuclei_A": 3.09, "cell_moment_muB": {"r²SCAN+rVV10": 6.0, "HSE06+rVV10": 6.0, "rev-vdW-DF2": 6.0, "RPBE": 6.0}, "highest_filled_and_lowest_empty_level_from_the_upper_vacuum_eV": {"r²SCAN+rVV10": [-5.71, -5.42], "HSE06+rVV10": [-6.04, -5.33]}, "about": "This is the lowest form that was found from starts near the plain cut. One whose atoms have hopped to other sites could be lower.", "largest_move_as_the_opening_relaxed_A": 0.31}, "free_atom_moment_muB": {"r²SCAN+rVV10": 3.0, "HSE06+rVV10": 3.0, "rev-vdW-DF2": 3.0, "RPBE": 3.0}, "outcome": "From above the atom relaxes as far as it does from below, so no barrier was found on the way in. What holds it back is the depth of its minimum. In r²SCAN+rVV10 the opening holds the atom 3.6 eV more tightly than the perfect sheet does, not counting the sheet's own gain, so getting away costs more than passing. In its deepest minimum the guest has opened a bond of the sheet, and pushed one S 2.3 Å from its site. That minimum still counts, as each atom keeps at least half of its bonds.", "energies": {"barrier_from_above_eV": {"r²SCAN+rVV10": 0.0}, "deepest_minimum_over_an_adatom_on_the_perfect_sheet_eV": {"HSE06+rVV10": -4.01, "rev-vdW-DF2": -4.43, "RPBE": -4.21}}, "landing_from_above": {"height_A": -0.0, "nearest_neighbours_A": {"Mo": [2.43, 2.46, 3.11]}, "guest_hirshfeld_moment_muB": 0.05, "guest_bader_charge_e": -0.54, "largest_move_of_a_sheet_atom_A": 0.28, "cell_moment_muB": {"r²SCAN+rVV10": 1.0, "HSE06+rVV10": 1.0, "rev-vdW-DF2": 1.0, "RPBE": 1.0}, "highest_filled_and_lowest_empty_level_from_the_upper_vacuum_eV": {"r²SCAN+rVV10": [-5.75, -5.57], "HSE06+rVV10": [-6.07, -5.51]}}, "deepest_minimum": {"height_A": -0.06, "nearest_neighbours_A": {"S": [2.23], "Mo": [2.4, 2.4]}, "guest_hirshfeld_moment_muB": 0.06, "guest_bader_charge_e": -0.42, "sheet_bonds_opened": ["Mo–S from 2.51 to 4.50 Å"], "largest_move_of_a_sheet_atom_A": 2.32, "cell_moment_muB": {"r²SCAN+rVV10": 1.0, "HSE06+rVV10": 1.0, "rev-vdW-DF2": 1.0, "RPBE": 1.0}, "highest_filled_and_lowest_empty_level_from_the_upper_vacuum_eV": {"r²SCAN+rVV10": [-5.5, -5.23], "HSE06+rVV10": [-5.78, -5.15]}}, "structures": {"about": "Cartesian positions in Å, from r²SCAN+rVV10, of the guest and of 24 of the sheet's atoms about its way.", "cell": [[14.276, 8.242, 0.0], [-14.276, 8.242, 0.0], [0.0, 0.0, 17.0]], "empty": ["Mo 3.09 -0.19 0.00", "S 4.68 -0.92 1.57", "S 4.68 -0.92 -1.57", "S -2.93 1.67 1.52", "S -2.93 1.67 -1.52", "Mo -1.41 2.75 0.00", "S -1.55 4.52 1.56", "S -1.55 4.52 -1.56", "Mo 1.41 2.75 0.00", "S 2.93 1.67 1.52", "S 2.93 1.67 -1.52", "S 1.55 4.52 1.56", "S 1.55 4.52 -1.56", "Mo -1.73 -2.60 0.00", "S 0.00 -3.36 1.51", "S 0.00 -3.36 -1.51", "Mo 1.73 -2.60 0.00", "S 3.16 -3.60 1.57", "S 3.16 -3.60 -1.57", "S -3.16 -3.60 1.57", "S -3.16 -3.60 -1.57", "S -4.68 -0.92 1.57", "S -4.68 -0.92 -1.56", "Mo -3.09 -0.19 0.00"], "landing_from_above": ["Rh -0.57 -0.30 0.00", "Mo 2.99 -0.13 0.00", "S 4.63 -0.90 1.55", "S 4.63 -0.90 -1.55", "S -3.00 1.79 1.56", "S -3.00 1.79 -1.56", "Mo -1.41 2.70 0.00", "S -1.56 4.48 1.56", "S -1.56 4.48 -1.56", "Mo 1.35 2.67 0.00", "S 2.92 1.70 1.52", "S 2.92 1.70 -1.53", "S 1.53 4.46 1.55", "S 1.53 4.46 -1.55", "Mo -1.45 -2.59 0.00", "S 0.04 -3.49 1.57", "S 0.04 -3.49 -1.57", "Mo 1.62 -2.61 0.00", "S 3.11 -3.60 1.56", "S 3.11 -3.60 -1.56", "S -3.05 -3.57 1.54", "S -3.05 -3.57 -1.54", "S -4.61 -0.86 1.54", "S -4.61 -0.86 -1.54", "Mo -2.98 0.04 0.00"], "deepest_minimum": ["Rh -0.72 -0.42 -0.14", "Mo 3.13 0.00 0.00", "S 4.65 -0.75 1.56", "S 4.65 -0.89 -1.58", "S -3.02 1.80 1.57", "S -3.01 1.81 -1.54", "Mo -1.40 2.71 0.03", "S -1.51 4.48 1.60", "S -1.51 4.47 -1.52", "Mo 1.56 2.71 0.00", "S 0.98 0.56 0.91", "S 3.10 1.79 -1.53", "S 1.67 4.40 1.56", "S 1.56 4.47 -1.58", "Mo -1.52 -2.69 -0.02", "S 0.05 -3.51 1.57", "S 0.06 -3.51 -1.54", "Mo 1.64 -2.57 0.03", "S 3.13 -3.54 1.60", "S 3.12 -3.54 -1.52", "S -3.08 -3.59 1.55", "S -3.07 -3.61 -1.57", "S -4.65 -0.87 1.55", "S -4.66 -0.85 -1.57", "Mo -3.08 0.03 -0.02"]}, "run_times": ["relaxation with r²SCAN+rVV10 in our DFT code (3 atoms): 6 s on 8 vCPUs (AMD EPYC).", "starting structures, relaxed by the learned potential PET-MAD-S 1.6 (74 atoms): 49 s on 4 vCPUs (AMD EPYC).", "r²SCAN+rVV10 relaxations in our DFT code, with searches for lower electronic states, 28 runs (74 to 75 atoms): 299 to 2,528 s each on 16 vCPUs (AMD EPYC, Intel Xeon).", "a search for resting places and paths, by the learned potential PET-MAD-S 1.6 (75 atoms): 651 s on 8 vCPUs (AMD EPYC).", "single points in our DFT code, with searches for lower electronic states, by r²SCAN+rVV10, rev-vdW-DF2, RPBE, 4 runs (1 to 75 atoms): 60 to 1,687 s each on 16 vCPUs (AMD EPYC, Intel Xeon).", "HSE06+rVV10 single point in our DFT code, started from r²SCAN+rVV10's, with searches for lower electronic states, 4 runs (1 to 75 atoms): 14 to 161 s each on one H200.", "r²SCAN+rVV10 relaxation of the solid metal in our DFT code (1 atoms): 10 s on 8 vCPUs (AMD EPYC)."]}